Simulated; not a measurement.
{"formula": "Ni3Zn2Sb", "space_group": "P-3m1", "property": "orbital make-up of the electronic states", "method": {"name": "r²SCAN, with Löwdin's projections of the states", "program": "our DFT code", "known_error": "In our tests on 61 crystals, our DFT code and VASP agreed within 0.05 eV on a centre and 1 point on a share nine times in ten, but another choice of orbitals often changes a share by 10 to 60% of itself, and typically moves a centre by 0.1 eV, or by 0.3 for an early metal's d and 0.7 for a metal's p."}, "notes": ["Our DFT code projects the states on free atoms' orbitals, made orthogonal by Löwdin's method, and our own script averages over energy, so counts and shares are approximate.", "A shell's centre is the mean energy of the middle 80% of its filled states, over all its element's atoms, and its marks are the means around their 10% and 90% points. Its count includes its share of the bonds, so a formally empty shell has one too.", "In our tests against measurement (in arXiv:1505.05245 and arXiv:2007.11150), r²SCAN put the d states of Zn and Cd 1.6 to 3.2 eV too high.", "Energies are from the Fermi level, and states are counted down to −12 eV, or −17 for Zn 3d, Sb 5s and Sb 5p. A shell may have gaps between its marks, so its centre is a mean and needn't be a level. Weight in a distant band can pull a mark far out, and the centre too.", "Densities of states are of both spins, and are converged to about 5%, except beside narrow peaks and in dips. Those at the Fermi level are averaged over about 0.1 eV, so beside a steep edge they take in its tail.", "The rest of the states lies in shells that aren't named, such as most elements' outer s, or in no orbital, as between the atoms. Most metals' empty p shells aren't projected on, so their neighbours' counts and shares take in part of that weight.", "These states are calculated without spin–orbit coupling, which would split Sb 5p."], "values": {"filled_shells": {"Ni 3d": {"electrons_per_atom": 9.1, "centre_eV": -1.95, "lower_mark_eV": -3.6, "upper_mark_eV": -0.9}, "Zn 3d": {"electrons_per_atom": 10.0, "centre_eV": -7.67, "lower_mark_eV": -8.0, "upper_mark_eV": -7.1}, "Sb 5s": {"electrons_per_atom": 1.6, "centre_eV": -11.05, "lower_mark_eV": -12.5, "upper_mark_eV": -5.7}, "Sb 5p": {"electrons_per_atom": 3.9, "centre_eV": -5.13, "lower_mark_eV": -8.1, "upper_mark_eV": -1.7}}, "states_at_the_fermi_level_per_eV_per_atom": 0.44, "mean_states_per_eV_per_atom_in_ranges_from_the_fermi_level": {"−1.5 to 0 eV": 1.02, "−0.3 to 0 eV": 0.55, "0 to 0.3 eV": 0.35, "0 to 1.5 eV": 0.26}, "shares_at_the_fermi_level_percent": {"Ni 3d": 61, "Sb 5p": 15, "Sb 5s": 2, "Zn 3d": 1, "the rest": 22}, "states_at_the_fermi_level_per_eV_per_atom_of_its_element": {"Ni 3d": 0.54, "Zn 3d": 0.009, "Sb 5s": 0.049, "Sb 5p": 0.39}}, "structure": {"cell": {"a": 4.169, "c": 5.159}, "sites": [["Ni", "1a", 0, 0, 0], ["Ni", "2d", "1/3", "2/3", 0.3376], ["Zn", "2d", "1/3", "2/3", 0.8612], ["Sb", "1b", 0, 0, 0.5]], "relaxed_in": "r²SCAN", "starting_structure": "a calculated one from the Alexandria database"}, "ground_state": {"method": "r²SCAN", "program": "our DFT code", "energy_above_hull_meV_per_atom": 99, "magnetic_order": "none"}, "notes_on_the_results": {"notes": ["Within 1.5 eV of the Fermi level the density of states, per eV and atom and averaged over about 0.1 eV, is highest (3.09) at −1.45 eV. It stays above half of that from −2.28 to −1.27 eV, which reaches beyond those 1.5 eV. Within 1.5 eV of the Fermi level it is lowest (0.20) at +1.25 eV."]}, "run_times": {"this_property": ["Our DFT code, r²SCAN single point with density of states (6 atoms, 700 k-points, 4,212-point k-mesh for the density of states): 8 s on 16 vCPUs (AMD EPYC)."]}}